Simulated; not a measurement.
{"formula": "C5H7ClN2O3S", "space_group": "P2_1/c", "property": "band gap", "method": {"name": "HSE06, without phonons or spin–orbit coupling, but for the values that name the coupling", "program": "dft", "known_error": "In our tests on crystals of molecules or rare-gas atoms, HSE06's gap was 2 to 4.6 eV narrower than our G₀W₀'s and 3.8 narrower than one measured band gap, though 0.3 above one edge of absorption."}, "notes": ["Coordinates of k are in the reciprocal axes of the conventional cell."], "structure": {"cell": {"a": 8.317, "b": 7.552, "c": 13.104, "beta": 97.87}, "sites": [["C", "4e", 0.01, 0.2417, 0.0218], ["C", "4e", 0.0626, 0.0936, 0.1835], ["C", "4e", 0.1005, 0.5492, 0.3267], ["C", "4e", 0.121, 0.1923, 0.1064], ["C", "4e", 0.2001, 0.604, 0.4145], ["H", "4e", 0.0525, 0.1819, 0.4606], ["H", "4e", 0.1503, 0.0267, 0.7683], ["H", "4e", 0.3283, 0.5706, 0.4248], ["H", "4e", 0.3235, 0.7473, 0.087], ["H", "4e", 0.4188, 0.5848, 0.1606], ["H", "4e", 0.4799, 0.7048, 0.682], ["H", "4e", 0.4842, 0.191, 0.4252], ["O", "4e", 0.3373, 0.1522, 0.5148], ["O", "4e", 0.3665, 0.1353, 0.7012], ["O", "4e", 0.4194, 0.0854, 0.1187], ["N", "4e", 0.1468, 0.6985, 0.4894], ["N", "4e", 0.4342, 0.7057, 0.1268], ["S", "4e", 0.3294, 0.2497, 0.6101], ["Cl", "4e", 0.1871, 0.0248, 0.2924]], "relaxed_in": "r²SCAN+rVV10", "starting_structure": "a measured one from the Crystallography Open Database"}, "values": {"band_gap_eV": 5.09, "gap_type": "indirect, but nearly direct", "valence_top_at": "zone-boundary point k = (0.5, 0.5, −0.5)", "conduction_bottom_at": "zone-boundary point k = (0.5, 0, 0)", "least_direct_gap_eV": 5.1, "least_direct_gap_at": "zone-boundary point k = (0.5, 0, 0)", "band_gap_with_spin_orbit_eV": 5.09}, "ground_state": {"method": "r²SCAN+rVV10", "program": "dft", "energy_above_hull_meV_per_atom": 218, "band_gap_eV": 4.14, "magnetic_order": "none"}, "notes_on_the_results": {"notes": ["Spin–orbit coupling doesn't change the gap in r²SCAN on this structure, and so is taken not to change HSE06's."]}, "run_times": {"this_property": ["HSE06 single point with band energies (76 atoms, 8 k-points, bands at 4 k-points): 40 s on 32 vCPUs (Intel Xeon).", "r²SCAN single point, 2 runs (76 atoms): 5 s (12 k-points) and 24 s (48 k-points) on 16 vCPUs.", "r²SCAN single point with band energies, 2 runs (76 atoms, 12 k-points): 12 s (bands at 6 k-points) and 46 s (bands at 59 k-points) on 16 vCPUs (Intel Xeon).", "r²SCAN+SOC single point with band energies (76 atoms, 12 k-points, with a search for the band edges over many further k-points): 57 s on 16 vCPUs (AMD EPYC).", "Together these used 60 vCPU-minutes.", "Of these, the runs added for a study of the band edges with spin–orbit coupling (methods run: r²SCAN, r²SCAN+SOC) used 38 vCPU-minutes.", "A calculation may also rest on runs that weren't added for it."]}}